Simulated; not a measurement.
{"formula": "Pb4HgF10", "space_group": "R-3m", "property": "band gap", "method": {"name": "HSE06, without phonons or spin–orbit coupling, but for the values that name the coupling", "program": "dft", "known_error": "In our tests on 150 semiconductors to which it gave 1 to 4 eV, HSE06 missed the measured gap by 0.3 eV on average, and was up to about 1 eV too narrow in ionic ones."}, "notes": ["HSE06's band edges were sought on its k-mesh, at points where the ground state's bands lie at or near their edges, and where its own levels pointed to a narrower gap. So a place that symmetry doesn't fix is usually taken from those bands, and is only rough.", "The change that spin–orbit coupling makes to the gap is from HSE06 made self-consistent with it.", "In our tests on five halides of Tl or Pb, HSE06's gap with the coupling was 0.4 to 1.0 eV narrower than the measured one.", "Coordinates of k are in the reciprocal axes of the conventional cell."], "values": {"band_gap_eV": 3.75, "gap_type": "indirect", "valence_top_at": "near k = (0.29, 0.29, 0)", "conduction_bottom_at": "Γ", "least_direct_gap_eV": 4.03, "least_direct_gap_at": "Γ", "band_gap_with_spin_orbit_eV": 3.7, "least_direct_gap_with_spin_orbit_eV": 3.99}, "structure": {"cell": {"a": 4.154, "c": 50.232}, "sites": [["Pb", "6c", 0, 0, 0.2009], ["Pb", "6c", 0, 0, 0.3967], ["Hg", "3a", 0, 0, 0], ["F", "6c", 0, 0, 0.0458], ["F", "6c", 0, 0, 0.15], ["F", "6c", 0, 0, 0.2529], ["F", "6c", 0, 0, 0.3477], ["F", "6c", 0, 0, 0.4487]], "relaxed_in": "r²SCAN", "starting_structure": "a calculated one from the Alexandria database"}, "ground_state": {"method": "r²SCAN", "program": "dft", "energy_above_hull_meV_per_atom": 5, "band_gap_eV": 2.8, "band_gap_with_spin_orbit_eV": 2.75, "magnetic_order": "none"}, "run_times": {"this_property": ["HSE06 single point with band energies, 2 runs (15 atoms): 15 s (16 k-points, bands at 1 k-point) and 50 s (49 k-points, bands at 3 k-points) on 16 vCPUs (Intel Xeon).", "HSE06+SOC single point with band energies (15 atoms, 16 k-points, bands at 1 k-point): 2.2 min on 16 vCPUs (Intel Xeon).", "Together these used 53 vCPU-minutes."]}}